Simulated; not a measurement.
{"formula": "SbP5", "space_group": "P2_1/m", "property": "band gap", "method": {"name": "HSE06, without phonons or spin–orbit coupling, but for the values that name the coupling", "program": "dft", "known_error": "In our tests HSE06 closed several narrow gaps, of up to 0.3 eV, and an optical one of 0.75 eV. A zero can also be false where the real crystal has a lower symmetry."}, "structure": {"cell": {"a": 4.856, "b": 9.534, "c": 5.757, "beta": 103.82}, "sites": [["Sb", "2e", -0.0358, 0.25, 0.4714], ["P", "2e", 0.2993, 0.25, 0.907], ["P", "4f", 0.2886, 0.515, 0.3835], ["P", "4f", 0.3707, 0.587, 0.0443]], "relaxed_in": "r²SCAN", "starting_structure": "a calculated one from the Open Quantum Materials Database"}, "values": {"band_gap_eV": 0.0, "band_gap_with_spin_orbit_eV": 0.0}, "ground_state": {"method": "r²SCAN", "program": "dft", "energy_above_hull_meV_per_atom": 110, "band_gap_eV": 0.0, "band_gap_with_spin_orbit_eV": 0.0, "magnetic_order": "none"}, "notes_on_the_results": {"notes": ["The valence and conduction bands overlap, by at least 0.23 eV.", "When HSE06 is made self-consistent with spin–orbit coupling, any gap is still under 0.05 eV."]}, "run_times": {"this_property": ["HSE06 single point with band energies (12 atoms, 72 k-points, bands at 3 k-points): 42 s on 16 vCPUs (Intel Xeon).", "HSE06+SOC single point with band energies (12 atoms, 72 k-points, bands at 2 k-points): 3.6 min on 16 vCPUs (Intel Xeon).", "Together these used 69 vCPU-minutes."]}}